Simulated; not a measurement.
{"formula": "KNa2Sb", "space_group": "Fm-3m", "property": "Bader charges", "method": {"name": "r²SCAN+rVV10, with Bader's analysis of the density", "program": "our DFT code", "known_error": "In our tests on over 100 crystals, our DFT code's and VASP's mean charges of an element differed by 0.01 e in the median, and by about 0.3 e at most, in perchlorates, where our DFT code's match a calculation with all the electrons."}, "notes": ["A Bader charge is not an oxidation state: in a salt it's usually smaller, and in an alloy it also counts how the atoms share the space.", "Our own script averages the atoms' charges, and gives any maximum of the density on a bond between two like atoms of a non-metal or metalloid to those atoms.", "The values leave out spin–orbit coupling.", "The remaining notes are on the crystal's structure and ground state.", "The gap in r²SCAN+rVV10 is typically 20 to 30% too narrow, by our tests.", "With spin–orbit coupling a gap in r²SCAN+rVV10 is usually too narrow, so it needn't be nearer the real one than the gap without."], "structure": {"cell": {"a": 7.669}, "sites": [["K", "4a", 0, 0, 0], ["Na", "8c", 0.25, 0.25, 0.25], ["Sb", "4b", 0.5, 0.5, 0.5]], "relaxed_in": "r²SCAN+rVV10", "starting_structure": "a calculated one from the Materials Project"}, "values": {"mean_charges_e": {"K": 0.69, "Na": 0.78, "Sb": -2.25}, "mean_basin_volumes_Å3": {"K": 22.9, "Na": 11.0, "Sb": 67.9}}, "ground_state": {"method": "r²SCAN+rVV10", "program": "our DFT code", "energy_above_hull_meV_per_atom": 0, "magnetic_order": "none"}, "run_times": {"this_property": ["Our DFT code, r²SCAN+rVV10 single point with Bader charges (4 atoms, 7×7×7 k-mesh): 5 s on 4 vCPUs (AMD EPYC)."]}}